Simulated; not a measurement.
{"fragment": "Ni(CO)4", "formula": "NiC4O4", "covered_by": "Si*, 3 in the cell, or 2.6 a nm²", "face": "NiSi(111)", "about": "Part of a network of reactions for the thermal atomic layer deposition of NiSi on itself. The slab was cut from the crystal at rev-vdW-DF2's lattice (a = 5.156, b = 3.364, c = 5.600 Å), and is 8.2 Å thick, with its lowest 57% of atoms held and Ni and Si outermost. In rev-vdW-DF2 it had the lowest surface energy, by only 1 to 3%, of 39 endings of 9 low-index faces that aren't polar, each in its smallest cell, at chemical potentials midway between those of the film's equilibria with its two neighbouring solids. In rev-vdW-DF2's tests of this slab with Cl, CO and an adatom, a finer k-mesh than the energies' moved an energy of adsorption by up to 0.01 eV (0.8%), a wider cell (where the site was the same) by 0.009 eV (0.7%), and more held layers by 0.03 eV (2.3%), where the percentages are of those energies' mean size.", "method": "Plane-wave PAW DFT in our DFT code. rev-vdW-DF2 made the structures and vibrations, from starts that learned potentials proposed, and r²SCAN+rVV10, optB88-vdW and RPBE are single points on those structures. optB88-vdW is close kin to rev-vdW-DF2, so their agreement shows little. RPBE has no dispersion, so it binds large fragments too weakly, to the slab and to each other. A star marks what is adsorbed. Energies are electronic, with no zero-point energy unless they say so. PET-MAD ran with D3 dispersion. The slab is Ni42Si48, with its lowest 51 atoms held, in a cell of 1.16 nm² by 27.5 Å, with a dipole correction. Its k-mesh is 2×2 shifted for structures and 3×3 shifted for energies, which are extrapolated from a Gaussian smearing of 0.2 eV. Each energy had a search for lower electronic states. rev-vdW-DF2's also tested for a magnet, and the other methods have spin only where it found one. In a bond or a structure the slab's atoms are marked (s) and the layer's (l), and z is from the slab's highest atom under the layer alone. Atoms count as bonded within 1.22 times the sum of their covalent radii plus 0.1 Å, and hollows of different stacking aren't told apart. Wavenumbers are with the slab held still, so by the reduced mass the stretch of a bond to one of its atoms is too low, by up to about half where that atom is much the lighter. The layer is held still too, so the stretch of a heavy atom's bond to one of its light atoms can be several times too low. The layer serves as the surface. Its atoms stay near their places in the lowest arrangement found in which all touch the slab, and none of the slab's moves by over about 1.8 Å. Each energy is taken against that layer alone. Whatever the equation names is added to the whole layer. Whether such a layer would form, or last at a process's temperature, isn't tested here.", "the_layer_alone_in_rev-vdW-DF2": {"copies_by_their_bonds": {"Si to 2 Ni and 3 Si": 3}}, "known_errors": ["Against 9 binding energies of H, O and small molecules on Ru, Rh and Ir, derived from measurements, the mean absolute error was 0.33 eV (29% of the mean size) in rev-vdW-DF2, 0.49 (43%) in r²SCAN+rVV10, 0.33 (29%) in optB88-vdW and 0.29 (25%) in RPBE. In rev-vdW-DF2, all of them were too strong. RPBE's error is mostly that of NH₃ and two alkanes, which it binds too weakly or not at all. In rev-vdW-DF2, 7 differences between them of over 0.2 eV (0.61 on average) were 25% off, and 100% had the right sign. So rev-vdW-DF2 missed our pass mark (0.2 eV and 25%, with differences under 50% off and 85% right in sign). Trends between faces are barely tested. No measured case had a halogen, a precursor or a large ligand, or was on Mo or a compound.", "In all 26 whole reactions that were checked against tabulated enthalpies (of metal halides, carbonyls and RuO₄), all four methods put the way from the gaseous precursor to the film too far uphill, by a mean 1.6 to 1.9 eV a molecule (47% to 57% of the mean size). Their spread doesn't show this error, and how it's shared among the steps is unknown.", "That check is of clean faces. Among spectators only two values were checked, water's binding among O on Ru and CO's barrier to burning among O on Rh (with 0.44 of a layer, against the measured 0.5), and the mean absolute error was 0.18 eV (20% of the mean size) in rev-vdW-DF2, 0.33 (37%) in r²SCAN+rVV10, 0.18 (21%) in optB88-vdW and 0.27 (30%) in RPBE. These are too few for a pass.", "A lower arrangement may exist. A fragment that is no step's reactant has seldom had such a start.", "Of 161 random states and tops on covered faces, a search twice as long from another seed found one lower by over 0.1 eV for 29 (18%), by 1.12 eV at most, and only a higher one for 25. It found one for 1 of the 2 that had none.", "In 14 random cases with no spin in the narrower cells, VASP's r²SCAN+rVV10 gave the saddles' heights over their two ends within 0.008 eV of this program's on average (1.0% of their mean size), and 0.04 eV at worst."], "search": "The learned potential PET-MAD relaxed 112 starts, and then 96 changes to the lowest. The starts brought the free molecule down onto the layer, so a lower form may lie behind a barrier. Another learned potential relaxed the lowest again, with more starts. DFT relaxed 5 of the proposed structures.", "reaction": "Ni(CO)4(g) → Ni(CO)4*", "its_energy_eV": {"covered": {"rev-vdW-DF2": -0.39, "r²SCAN+rVV10": -0.45, "optB88-vdW": -0.52, "RPBE": 0.2, "range": "0.72 eV, 185% of their mean size (0.13 eV without RPBE)", "signs": "differ, but only by RPBE's"}, "clean": {"rev-vdW-DF2": -1.15, "r²SCAN+rVV10": -1.47, "optB88-vdW": -1.08, "RPBE": 0.5}}, "rise_from_the_clean_face_eV": {"rev-vdW-DF2": 0.76, "r²SCAN+rVV10": 1.02, "optB88-vdW": 0.56, "RPBE": -0.3, "range": "1.32 eV, 200% of their mean size (0.46 eV without RPBE)", "signs": "differ, but only by RPBE's"}, "in_rev-vdW-DF2": {"bonded": "no bond to the slab", "bonded_on_the_clean_face": "Ni to 1 Ni and 2 Si; C to 1 Ni; C to 1 Ni and 2 Si; O to 1 Si", "bonds_to_the_slab_Å": "none, and the nearest contact is 3.66 Å", "own_bonds_Å": {"Ni1–C2": 1.81, "C2–O3": 1.15, "Ni1–C4": 1.81, "C4–O5": 1.15, "Ni1–C6": 1.81, "C6–O7": 1.15, "Ni1–C8": 1.81, "C8–O9": 1.15}, "bader_charge_e": -0.06, "bader_charges_e": {"Ni1": 0.58, "C2": 0.96, "O3": -1.13, "C4": 0.96, "O5": -1.12, "C6": 0.97, "O7": -1.11, "C8": 0.96, "O9": -1.13}, "work_function_eV": {"the_layer_alone": 4.85, "with_it": 4.79}, "wavenumbers_cm-1": "9 15 22 33 34 36 66 69 76 78 84 279 280 282 399 453 453 455 466 469 471 478 481 2017 2021 2040 2097", "structure_Å": "Ni1 0.00 0.00 4.03; C2 -1.68 0.21 3.39; O3 -2.76 0.34 3.03; C4 1.01 1.46 3.66; O5 1.66 2.38 3.46; C6 -0.10 -0.20 5.83; O7 -0.17 -0.32 6.97; C8 0.79 -1.48 3.35; O9 1.31 -2.42 2.95"}, "notes": ["Ni(CO)4* is bound differently on the clean face (Ni to 1 Ni and 2 Si; C to 1 Ni; C to 1 Ni and 2 Si; O to 1 Si), so the two faces' values are of unlike states."], "doubts": ["Some of these results are doubtful; see the notes after them."], "notes_on_the_results": {"doubts": ["In rev-vdW-DF2 2 of 5 starts of Ni(CO)4* on the clean face didn't stay as they were. The lowest of those became Ni(CO)3* + CO*, 0.41 eV below the given state, which may be short-lived."]}, "run_times": ["a search for a fragment's layers with the learned potential PET-MAD (111 atoms): 1,681 s on 16 vCPUs (AMD EPYC).", "anneals by molecular dynamics, and relaxations with a learned potential, and not DFT (93 atoms): 109 s on one shared H100.", "relaxations with a learned potential, and not DFT, 2 runs (93 to 102 atoms): 1 to 32 s each on one shared H100.", "rev-vdW-DF2 relaxation of a slab in our DFT code, 7 runs (93 to 102 atoms): 56 to 2,219 s each on 16 vCPUs (AMD EPYC, Intel Xeon).", "rev-vdW-DF2 single point on a slab in our DFT code, with a search for lower electronic states, 4 runs (93 to 102 atoms): 30 to 416 s each on 16 vCPUs (AMD EPYC).", "a search for a fragment's poses with the learned potential PET-MAD (102 atoms): 1,163 s on 16 vCPUs (Intel Xeon).", "r²SCAN+rVV10 single point on a slab in our DFT code, with a search for lower electronic states, 2 runs (93 to 102 atoms): 253 to 434 s each on 16 vCPUs (AMD EPYC, Intel Xeon).", "optB88-vdW single point on a slab in our DFT code, with a search for lower electronic states, 2 runs (93 to 102 atoms): 59 to 81 s each on 16 vCPUs (AMD EPYC, Intel Xeon).", "RPBE single point on a slab in our DFT code, with a search for lower electronic states, 2 runs (93 to 102 atoms): 44 to 160 s each on 16 vCPUs (AMD EPYC, Intel Xeon).", "rev-vdW-DF2 force constants of an adsorbate by finite differences in our DFT code, 2 runs (102 atoms): 469 to 1,914 s each on 16 vCPUs (Intel Xeon)."]}